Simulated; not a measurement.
{"formula": "BaTi10O20", "space_group": "P-1", "property": "band gap", "method": {"name": "HSE06, without phonons or spin–orbit coupling", "program": "dft", "known_error": "In our tests on seven magnetic oxides of Ti or V, HSE06's gap was 0.9 to 2.2 eV wider than the measured one."}, "notes": ["Whether the gap is direct is left open, since the calculated cell is nearly 5 copies of a smaller one, whose bands it folds together.", "HSE06 can hold up moments and open a false gap in a compound that is really a metal, as many with one d electron or a mixed valence are.", "The remaining notes are on the crystal's structure and ground state.", "r²SCAN+U can choose the wrong magnetic order, or give one to a crystal that really has none.", "A U can give moments to a compound with one d electron that really has none, as it does the metal SrVO₃, and VO₂, whose ions really pair."], "caution": "The crystal's structure or ground state is in some doubt; see the notes after the results.", "values": {"band_gap_eV": 1.21, "gap_type": null, "least_direct_gap_eV": null, "sizes_of_the_largest_moments_within_atomic_spheres_μB": {"Ti": 0.57}}, "structure": {"cell": {"a": 8.441, "b": 10.354, "c": 10.372, "alpha": 88.41, "beta": 68.31, "gamma": 67.2}, "sites": [["Ba", "2i", 0.0015, 0.3004, 0.2927], ["Ti", "2i", 0.1788, 0.2141, 0.6827], ["Ti", "2i", 0.1799, 0.8092, 0.2805], ["Ti", "2i", 0.18, 0.6044, 0.0819], ["Ti", "2i", 0.1893, 0.3984, 0.8898], ["Ti", "2i", 0.1898, 1.0009, 0.4856], ["Ti", "2i", 0.4757, 0.4508, 0.2647], ["Ti", "2i", 0.4762, 0.05, 0.8672], ["Ti", "2i", 0.4819, 0.8449, 0.6637], ["Ti", "2i", 0.4913, 0.6403, 0.457], ["Ti", "2i", 0.4927, 0.2476, 0.0659], ["O", "2i", 0.0407, 0.6123, 0.9684], ["O", "2i", 0.0453, 0.0088, 0.3675], ["O", "2i", 0.0422, 0.4077, 0.7626], ["O", "2i", 0.0465, 0.2023, 0.5625], ["O", "2i", 0.0431, 0.8049, 0.1728], ["O", "2i", 0.2946, 0.4006, 0.0346], ["O", "2i", 0.2957, 0.7992, 0.4228], ["O", "2i", 0.3014, -0.0001, 0.6172], ["O", "2i", 0.3044, 0.191, 0.8107], ["O", "2i", 0.2968, 0.6063, 0.221], ["O", "2i", 0.3515, 0.524, 0.4781], ["O", "2i", 0.3547, 0.3112, 0.2664], ["O", "2i", 0.3603, 0.1189, 0.0639], ["O", "2i", 0.3656, 0.7162, 0.6642], ["O", "2i", 0.3657, 0.9173, 0.8623], ["O", "2i", 0.3647, 0.444, 0.7322], ["O", "2i", 0.3653, 0.0459, 0.3329], ["O", "2i", 0.3711, 0.2434, 0.5314], ["O", "2i", 0.368, 0.6458, 0.9383], ["O", "2i", 0.3736, 0.8437, 0.1349]], "relaxed_in": "r²SCAN+U (U = 1.4 eV on Ti)", "starting_structure": "a calculated one from the Materials Project"}, "ground_state": {"method": "r²SCAN+U", "program": "dft", "energy_above_hull_meV_per_atom": 11, "band_gap_eV": 0.58, "magnetic_order": "ferromagnetic", "kind_of_order_is_decided_in_this_method": false}, "notes_on_the_results": {"notes": ["The remaining notes are on the crystal's structure and ground state.", "The magnetic order is undecided, since the lowest states are too close to rank with confidence.", "The gap depends on the order: in r²SCAN+U and on the same k-points, another state, with opposed spins and no net moment, has a gap that is 0.08 eV wider."]}, "run_times": {"this_property": ["HSE06 single point with band energies (62 atoms, 8 k-points, bands at 6 k-points, spin-polarised): 4.2 min on 32 vCPUs (Intel Xeon)."]}}